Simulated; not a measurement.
{"formula": "C30H22N8O2", "space_group": "P-1", "property": "band gap under pressure", "method": {"name": "r²SCAN+rVV10, from cells of slightly less and more volume with the shape and atoms relaxed, at 0 K", "program": "dft", "known_error": "In our tests of r²SCAN on nine mostly stiff crystals without moments, the gap's dE/d ln V was on average 1.0 eV from the measured one and its dE/dP 7 meV per GPa, though a soft crystal's error per GPa can be many times that."}, "notes": ["Its molecules, chains or layers are only weakly bound to one another, so the modulus, and any slope per GPa, is rough."], "caution": "Some of these results are doubtful; see the notes after them.", "structure": {"cell": {"a": 5.786, "b": 8.382, "c": 13.459, "alpha": 75.58, "beta": 83.3, "gamma": 68.39}, "sites": [["C", "2i", 0.0564, 0.3078, 0.2852], ["C", "2i", 0.0525, 0.6891, 0.9754], ["C", "2i", 0.0876, 0.4468, 0.4079], ["C", "2i", 0.0762, 0.135, 0.7508], ["C", "2i", 0.1085, 0.2871, 0.1776], ["C", "2i", 0.0993, 0.6097, 0.5301], ["C", "2i", 0.1012, 0.7721, 0.6444], ["C", "2i", 0.1833, 0.25, 0.9804], ["C", "2i", 0.1881, 0.5531, 0.4394], ["C", "2i", 0.1684, 0.914, 0.6653], ["C", "2i", 0.2884, 0.1728, 0.7109], ["C", "2i", 0.3511, 0.235, 0.1378], ["C", "2i", 0.3884, 0.2122, 0.0379], ["C", "2i", 0.3775, 0.9483, 0.6173], ["C", "2i", 0.439, 0.0793, 0.6411], ["H", "2i", 0.0551, 0.7895, 0.1986], ["H", "2i", 0.207, 0.2369, 0.9016], ["H", "2i", 0.2173, 0.6486, 0.0202], ["H", "2i", 0.3261, 0.5978, 0.3914], ["H", "2i", 0.3351, 0.2727, 0.7336], ["H", "2i", 0.3732, 0.5137, 0.2298], ["H", "2i", 0.3834, 0.5128, 0.8358], ["H", "2i", 0.3969, 0.8929, 0.3934], ["H", "2i", 0.5058, 0.2101, 0.1846], ["H", "2i", 0.426, 0.8328, 0.9956], ["H", "2i", 0.4896, 0.8699, 0.5646], ["O", "2i", 0.478, 0.5774, 0.1908], ["N", "2i", 0.0164, 0.0086, 0.7293], ["N", "2i", 0.0906, 0.673, 0.878], ["N", "2i", 0.154, 0.4068, 0.3139], ["N", "2i", 0.181, 0.7254, 0.557]], "relaxed_in": "r²SCAN+rVV10", "starting_structure": "a measured one from the Crystallography Open Database"}, "values": {"gap_slope_with_pressure_meV_per_GPa": -71.3, "gap_slope_with_log_volume_eV": 0.83, "least_direct_gap_slope_with_log_volume_eV": 1.29, "hydrostatic_bulk_modulus_GPa": 11.7}, "ground_state": {"method": "r²SCAN+rVV10", "program": "dft", "energy_above_hull_meV_per_atom": 228, "band_gap_eV": 1.84, "magnetic_order": "none"}, "notes_on_the_results": {"notes": ["With 2% less and more volume (steps of 0.02 in ln V), and the shape and atoms relaxed, the pressure changes by +0.26 and −0.21 GPa, which is a bulk modulus of 11.7 GPa. Each 1% of volume changes a by 0.36%, b by 0.30% and c by 0.13%, and the angles too.", "The r²SCAN+rVV10 gap changes by −16 meV when squeezed and by +17 meV when stretched, so dE/d ln V is 0.83 eV and dE/dP is −71.3 meV per GPa.", "The least direct gap changes by −26 meV when squeezed and by +25 meV when stretched, so its dE/d ln V is 1.29 eV and its dE/dP is −110.9 meV per GPa.", "A slope of under 1 eV in the volume is within the method's error, so even its sign is unsure.", "The remaining notes are on the crystal's structure and ground state.", "Its volume ends 7% smaller than in the measured structure from which it began. The calculation leaves out thermal and zero-point expansion.", "In our tests on crystals of molecules, so narrow a gap in r²SCAN+rVV10 was typically 25 to 40% narrower than HSE06's, which may itself be too narrow."]}, "run_times": {"this_property": ["r²SCAN+rVV10 relaxation in a fixed cell, 11 runs (62 atoms, 80 k-points): from 46 s (1 step) to 6.5 min (10 steps) on 16 vCPUs, summing to 24 min.", "r²SCAN+rVV10 single point with band energies, 3 runs (62 atoms, 24 k-points, bands at 61 k-points): 25 to 34 s each on 16 vCPUs (Intel Xeon), summing to 89 s.", "Together these used 6.8 vCPU-hours."]}}